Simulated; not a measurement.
{"formula": "AgSnGeO5", "space_group": "C2/c", "property": "magnetic ordering temperature, exchange couplings and magnons", "method": {"name": "r²SCAN fit to collinear orders' energies, with a classical Monte Carlo", "program": "The DFT code and UppASD 6.0.2", "known_error": "Our tests had too few crystals with such spins to give its error."}, "notes": ["The couplings are from the energies of collinear orders, with the relaxed crystal held. 16 runs were made, in cells of up to 32 atoms. The k-meshes have 48 to 100 points.", "The magnons are from linear spin-wave theory without anisotropy.", "The Curie–Weiss temperature is much rougher than an ordering temperature, and can have the wrong sign where couplings compete.", "A coupling's neighbours are the number of such pairs that an atom of its first site has, on average.", "With the same couplings, quantum spins S would have mean-field and Curie–Weiss temperatures (S + 1)/S times as large as these classical ones.", "The values leave out spin–orbit coupling.", "The remaining notes are on the crystal's structure and ground state.", "r²SCAN can choose the wrong magnetic order, or give one to a crystal that really has none."], "caution": "The crystal's structure or ground state is in some doubt; see the notes after the results.", "structure": {"cell": {"a": 6.484, "b": 9.037, "c": 7.499, "beta": 113.47}, "sites": [["Ag", "4e", 0, 0.3231, 0.25], ["Sn", "4a", 0, 0, 0], ["Ge", "4e", 0, 0.6863, 0.25], ["O", "4e", 0, 0.0886, 0.25], ["O", "8f", 0.1372, 0.1957, 0.6425], ["O", "8f", 0.1783, 0.4298, 0.9305]], "relaxed_in": "r²SCAN", "starting_structure": "a calculated one from the Alexandria database"}, "values": {"neel_temperature_K": 23, "mean_field_temperature_K": 34, "curie_weiss_temperature_K": -24, "model_keeps_the_order": true, "magnon_bandwidth_meV": 20, "fastest_magnon_speed_km_per_s": 13, "slowest_magnon_speed_km_per_s": 3.6, "mean_spins_with_what_they_induce_μB": {"Ag": 1.0}, "chief_couplings": [{"pair": "Ag–Ag", "distance_Å": 4.08, "neighbours": 2, "spins": "parallel", "J_meV": 0.29}, {"pair": "Ag–Ag", "distance_Å": 4.93, "neighbours": 2, "spins": "opposed", "J_meV": -0.31}, {"pair": "Ag–Ag", "distance_Å": 5.56, "neighbours": 4, "spins": "opposed", "J_meV": -0.43}, {"pair": "Ag–Ag", "distance_Å": 6.48, "neighbours": 2, "spins": "parallel", "J_meV": 0.36}, {"pair": "Ag–Ag", "distance_Å": 6.85, "neighbours": 2, "spins": "opposed", "J_meV": -2.58}, {"pair": "Ag–Ag", "distance_Å": 7.5, "neighbours": 2, "spins": "parallel", "J_meV": -0.06}]}, "ground_state": {"method": "r²SCAN", "program": "dft", "energy_above_hull_meV_per_atom": 62, "magnetic_order": "antiferromagnetic"}, "notes_on_the_results": {"notes": ["They are fitted to E = −Σ J e·e over pairs of unit vectors, so a positive J favours parallel spins. There are 7 couplings, out to 7.5 Å, which take in those of longer bonds. Of the couplings, 1 is too small to tell from none, and taken as none. The fit has no separate term for one bond within that reach, at 6.94 Å, so its coupling is either missing or taken in by others. The fit misses the energies by 0.01 meV per spin, where those energies span 7.5 meV per spin. Divalent silver is like divalent copper, for which KCuF₃ came out over four times too warm, and it has hardly been tested here.", "All of one atom's couplings add up to: Ag +8.71 meV. In such a sum each counts as positive where it favours this order. In the model, parallel spins lie 7.5 meV per spin above this order, with the structure held.", "In the model this order is stable against every small turn, so no spiral, canting or other order lies lower.", "The remaining notes are on the crystal's structure and ground state.", "Without a U, the gap in r²SCAN of a compound with moments on an open d shell can be several times too narrow."]}, "run_times": {"this_property": ["r²SCAN single point, 16 runs (spin-polarised): from 10 s (16 atoms, 100 k-points) to 29 s (32 atoms, 60 k-points) on 16 vCPUs (AMD EPYC), summing to 4.9 min.", "UppASD, classical Heisenberg Monte Carlo temperature scan with the model's ground state and spin waves (4 spins and 28 couplings per cell, supercells of some thousands of spins): 25 s on 16 vCPUs (AMD EPYC).", "Together these used 85 vCPU-minutes."]}}